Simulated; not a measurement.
{"formula": "KNaGdNbO5", "space_group": "P4/nmm", "property": "surface energy and band edges", "of": {"face": "(1 0 1)", "termination": "half a plane of Na, with 2 O at 0.82 Å beneath it as cut"}, "method": {"name": "r²SCAN on a slab, with HSE06 for the band edges that are marked so", "program": "dft", "known_error": "Magnets with a gap are untested, and on ten faces of other crystals ionisation energies were on average 0.8 eV too low in r²SCAN and 0.4 eV off in HSE06, and up to 1.7 and 1.1 too low."}, "notes": ["The slab was started in the crystal's magnetic order, and no other was tried at the face.", "The moments are sizes, for each element's outermost atoms, however deep those lie. Each is within a sphere whose radius is about 0.4 of its atom's shortest bond, so a change in that bond at the face changes the value by that alone.", "The cut leaves half of one plane on each side, and a face that ends in a whole plane can have very different values.", "The cut breaks 10.6 K–O (2.84 to 3.39 Å), 7.1 Gd–O (2.43 Å) and 7.1 Na–O (2.27 Å) bonds per nm², for the two new faces together.", "The slab's atoms weren't shaken in DFT, so any distortion that orders the orbitals at the face may have been missed. In our tests with a U on six faces whose ions have a choice of orbitals, shaking lowered two surface energies, by 12 and 23%.", "The slab is bare and stoichiometric. A learned potential (PET-OMat, with Tb for Gd) chose its cut and starting positions, from which r²SCAN relaxed it, with its middle held. A reconstruction may have been missed.", "The remaining notes are on the crystal's structure and ground state.", "In a wide-gap oxide of Ti, V, Nb, Ta, Mo or W, the gap in r²SCAN is typically 0 to 15% below the measured edge of absorption, by our tests.", "r²SCAN can choose the wrong magnetic order, or give one to a crystal that really has none."], "caution": "The crystal's structure or ground state is in some doubt; see the notes after the results.", "structure": {"origin_choice": 2, "cell": {"a": 5.659, "c": 8.219}, "sites": [["K", "2a", 0.75, 0.25, 0], ["Na", "2c", 0.25, 0.25, 0.2415], ["Gd", "2b", 0.75, 0.25, 0.5], ["Nb", "2c", 0.25, 0.25, 0.74], ["O", "2c", 0.25, 0.25, 0.9643], ["O", "8j", 0.0179, 0.0179, 0.6675]], "relaxed_in": "r²SCAN", "starting_structure": "a calculated one from the Materials Project", "slab": {"atoms": 90, "thickness_A": 23.3, "surface_cell": {"a": 5.66, "b": 9.98, "gamma": 90.0}}}, "values": {"surface_energy_J_per_m2": 0.62, "ionisation_energy_eV": 4.14, "electron_affinity_eV": 0.53, "ionisation_energy_hse06_eV": 4.96, "electron_affinity_hse06_eV": 0.23, "tensile_surface_stress_averaged_over_directions_N_per_m": 0.2, "outer_atoms_move_out_from_slab_middle_A": {"Na": -0.17}, "moment_within_spheres_of_topmost_atoms_μB": {"Gd": 6.84}, "their_moment_within_spheres_in_the_crystal_μB": {"Gd": 6.9}}, "ground_state": {"method": "r²SCAN", "program": "dft", "energy_above_hull_meV_per_atom": 0, "magnetic_order": "ferromagnetic", "kind_of_order_is_decided_in_this_method": false}, "notes_on_the_results": {"notes": ["The remaining notes are on the crystal's structure and ground state.", "The magnetic order is undecided, since the lowest states are too close to rank with confidence.", "The gap depends on the order: in r²SCAN and on the same k-points, another state, with opposed spins and no net moment, has a gap that is 0.31 eV wider."]}, "run_times": {"this_property": ["The learned potential PET-OMat, first guess at the structure, which DFT may not use (18 atoms): 9 s on 4 vCPUs (Intel Xeon).", "The learned potential PET-OMat, screening and relaxations of candidate slabs, 4 runs: from 1.8 min (at most 96 atoms, 1 face) to 6.9 min (at most 96 atoms, 12 faces) on 16 vCPUs, summing to 15 min.", "r²SCAN relaxation in a fixed cell (54 atoms, 6 k-points, spin-polarised, cell with vacuum, 7 steps): 6 s on one H100 GPU.", "r²SCAN relaxation in a fixed cell, 5 runs (spin-polarised, cell with vacuum): from 23 s (36 atoms, 9 k-points, 5 steps) to 1.9 min (90 atoms, 6 k-points, 6 steps) on 16 vCPUs (AMD EPYC), summing to 4.4 min.", "r²SCAN single point (54 atoms, 12 k-points, spin-polarised, cell with vacuum): 4 s on one H100 GPU.", "r²SCAN single point, 3 runs (18 atoms, spin-polarised): from 17 s (48 k-points) to 45 s (72 k-points) on 4 vCPUs, summing to 89 s.", "r²SCAN single point, 8 runs (spin-polarised, cell with vacuum): from 18 s (36 atoms, 9 k-points) to 76 s (90 atoms, 12 k-points) on 16 vCPUs (AMD EPYC), summing to 4.8 min.", "r²SCAN single point with band energies, 3 runs (spin-polarised, cell with vacuum): from 79 s (54 atoms, 12 k-points, bands at 22 k-points) to 3.6 min (90 atoms, 12 k-points, bands at 18 k-points) on 16 vCPUs (AMD EPYC), summing to 6.4 min.", "r²SCAN single point with band energies (18 atoms, 32 k-points, bands at 1 k-point, spin-polarised): 15 s on 4 vCPUs (AMD EPYC).", "HSE06 single point (18 atoms, 32 k-points, spin-polarised): 30 s on 16 vCPUs (AMD EPYC).", "HSE06 single point, 3 runs (spin-polarised, cell with vacuum): from 2.0 min (36 atoms, 9 k-points) to 3.5 min (54 atoms, 6 k-points) on 16 vCPUs (AMD EPYC), summing to 7.7 min.", "Together these used 10 vCPU-hours and 10 s of an H100.", "These runs were for 3 cuts of its faces together."]}}